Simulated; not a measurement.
{"formula": "VIrAl2", "space_group": "Fm-3m", "property": "optical response and colour of a metal", "method": {"name": "r²SCAN", "program": "dft", "known_error": "In our tests on 21 metals, its reflectance near 633 nm missed the measured one by 4 percentage points in the median, but by 19 to 28 in copper, TiN and AuAl₂, and in an earlier test by 38 in VN."}, "notes": ["The spectrum is that of independent particles, without local fields or spin–orbit coupling. The free electrons' damping isn't calculated, but taken as 0.1 eV. The transitions between bands are smeared by 0.1 eV, and their lifetimes, which would smooth peaks and dips, are left out.", "A reflectance is a flat surface's at normal incidence, and the colour is that of its mirror reflection in daylight. They and ε are means over polarisations. The film is free-standing and has that mean ε, and the sunlight is AM1.5G. The sphere is far smaller than the wavelength, and a value for a range is a mean over photon energy. The dip is the lowest clear local minimum from 390 to 750 nm, and its place is only rough.", "These are the figures of the magnetic order that is given, and can change much with that order. The plasma energy and colour can be far off if the moments are false.", "The lowest plasmon is taken as the first energy at which ε₁ rises through zero with an ε₂ under 2, or under 5 if that zero is sharp. The strongest peak of energy loss can lie far higher. Over 8 eV ε₁ often grazes zero, so the plasmon can be many eV wide, and another zero could have counted. Its energy hasn't been tested against measurement.", "The remaining notes are on the crystal's structure and ground state.", "r²SCAN can give a metal moments that are too large, or that the real one lacks, and can choose the wrong order."], "values": {"unscreened_plasma_energy_of_free_electrons_eV": 5.18, "lowest_plasmon_eV": 21.35, "interband_onset_eV": null, "reflectance_percent": {"450 nm": 38, "550 nm": 32, "633 nm": 28, "650 nm": 27}, "permittivity_at_633_nm": {"ε1": 4.4, "ε2": 6.3}, "dip_in_reflectance": {"wavelength_nm": 660, "reflectance_percent": 27}, "interband_ε2": {"0.5 eV": 18, "0.75 eV": 9.6, "1 eV": 13, "1.25 eV": 12, "1.5 eV": 8.9, "2 eV": 6.3, "3 eV": 12, "5 eV": 10}, "colour_CIELAB": {"L*": 63, "a*": -2, "b*": -8, "C*": 8}, "sunlight_absorbed_by_an_opaque_piece_percent": 52, "daylight_through_a_10_nm_film_percent": 47, "absorption_of_a_small_sphere_in_water_um2_per_um3": {"400 to 700 nm": 14, "700 to 1350 nm": 13}, "mean_interband_ε2_from_800_to_2500_nm": 12}, "structure": {"cell": {"a": 6.069}, "sites": [["V", "4a", 0, 0, 0], ["Ir", "4b", 0.5, 0.5, 0.5], ["Al", "8c", 0.25, 0.25, 0.25]], "relaxed_in": "r²SCAN", "starting_structure": "a calculated one from the Alexandria database"}, "ground_state": {"method": "r²SCAN", "program": "dft", "energy_above_hull_meV_per_atom": 0, "magnetic_order": "ferromagnetic"}, "notes_on_the_results": {"notes": ["The mean ε₁ first rises through zero at 1.75 eV, but with an ε₂ of 6.5 that is too damped to count as a plasmon. The lowest zero that is sharp, or has little loss, is the plasmon at 21.35 eV.", "Up to 8 eV, the mean ε₂ of the transitions between bands has local peaks of 12 at 3.0 eV and 10 at 6.9 eV. It is already over 1 at 0.3 eV, the lowest energy that is looked at, so no onset is given. A clear window, in which it stays under 1 just above the plasmon, is looked for only where the plasmon lies under 5 eV.", "Between 0.5 and 5 eV, a small sphere of it in water absorbs with its most prominent peak at 1.71 eV, where its cross-section for each volume is 23 μm² per μm³ and ε is −0.67 + 6.8i. By 5 eV that cross-section has risen further, to 35. The sphere's plasmon needs ε₁ near −3.5 and a small ε₂."]}, "run_times": {"this_property": ["r²SCAN single point with independent-particle optics (4 atoms, 16×16×16 k-mesh, 49 bands, k·p interpolation between the k-points, spin-polarised): 51 s on 4 vCPUs (AMD EPYC)."]}}